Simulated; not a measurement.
{"formula": "Nb3Cr8Al", "space_group": "R3m", "property": "optical response and colour of a metal", "method": {"name": "r²SCAN", "program": "dft", "known_error": "In our tests on 21 metals, its reflectance near 633 nm missed the measured one by 4 percentage points in the median, but by 19 to 28 in copper, TiN and AuAl₂, and in an earlier test by 38 in VN."}, "notes": ["The spectrum is that of independent particles, without local fields or spin–orbit coupling. The free electrons' damping isn't calculated, but taken as 0.1 eV. The transitions between bands are smeared by 0.1 eV, and their lifetimes, which would smooth peaks and dips, are left out.", "A reflectance is a flat surface's at normal incidence, and the colour is that of its mirror reflection in daylight. They and ε are means over polarisations. The film is free-standing and has that mean ε, and the sunlight is AM1.5G. The sphere is far smaller than the wavelength, and a value for a range is a mean over photon energy.", "The lowest plasmon is taken as the first energy at which ε₁ rises through zero with an ε₂ under 2, or under 5 if that zero is sharp. The strongest peak of energy loss can lie far higher. Over 8 eV ε₁ often grazes zero, so the plasmon can be many eV wide, and another zero could have counted. Its energy hasn't been tested against measurement.", "The remaining notes are on the crystal's structure and ground state.", "r²SCAN puts the magnetic metals Cr, Fe and Co too low in energy beside many of their compounds, so one that has been made can seem unstable, most of all where that element is among its competing phases."], "values": {"unscreened_plasma_energy_of_free_electrons_eV": 3.32, "least_unscreened_plasma_energy_over_polarisations_eV": 2.97, "polarisation_of_plasmon_and_onset": "across c", "lowest_plasmon_eV": 11.73, "interband_onset_eV": null, "reflectance_percent": {"450 nm": 62, "550 nm": 64, "633 nm": 64, "650 nm": 64}, "permittivity_at_633_nm": {"ε1": 6.2, "ε2": 45}, "interband_ε2": {"0.5 eV": 67, "0.75 eV": 51, "1 eV": 42, "1.25 eV": 38, "1.5 eV": 40, "2 eV": 44, "3 eV": 24, "5 eV": 12}, "colour_CIELAB": {"L*": 84, "a*": -1, "b*": 2, "C*": 2}, "sunlight_absorbed_by_an_opaque_piece_percent": 37, "daylight_through_a_10_nm_film_percent": 10, "width_of_hyperbolic_range_eV": 0.0, "absorption_of_a_small_sphere_in_water_um2_per_um3": {"400 to 700 nm": 8.2, "700 to 1350 nm": 2.8}, "mean_interband_ε2_from_800_to_2500_nm": 45}, "structure": {"cell": {"a": 4.849, "c": 23.775}, "sites": [["Nb", "3a", 0, 0, 0], ["Nb", "3a", 0, 0, 0.1264], ["Nb", "3a", 0, 0, 0.503], ["Cr", "3a", 0, 0, 0.314], ["Cr", "3a", 0, 0, 0.8137], ["Cr", "9b", 0.1664, 0.8336, 0.8979], ["Cr", "9b", 0.1675, 0.8325, 0.3962], ["Al", "3a", 0, 0, 0.6263]], "relaxed_in": "r²SCAN", "starting_structure": "a calculated one from the Materials Project"}, "ground_state": {"method": "r²SCAN", "program": "dft", "energy_above_hull_meV_per_atom": 195, "magnetic_order": "none"}, "notes_on_the_results": {"notes": ["The free electrons' plasma energy is 3.32 eV (3.5 across c and 3.0 along c). The plasmon is given for light polarised across c, where the crystal conducts best. That polarisation's ε₁ first rises through zero at 0.62 eV, but with an ε₂ of 60 that is too damped to count as a plasmon. The lowest zero that is sharp, or has little loss, is the plasmon at 11.73 eV.", "For light polarised across c, the ε₂ of the transitions between bands is already over 1 at 0.3 eV, the lowest energy that is looked at, so no onset is given. A clear window, in which it stays under 1 just above the plasmon, is looked for only where the plasmon lies under 5 eV.", "The absorption of a small sphere of it in water has no strong, clear peak between 0.5 and 5 eV, but rises to 36 μm² per μm³ by 5 eV. The sphere's plasmon needs ε₁ near −3.5 and a small ε₂.", "From 2.16 eV to 2.23 eV, ε₁ is negative for one polarisation and positive for another, and that is the widest of several such stretches. But to count as hyperbolic it has to be larger in size than ε₂ in both, and no such range is 0.05 eV wide. Within that stretch it comes nearest at 2.21 eV, where ε is −1.1 + 39i across c and 1.0 + 41i along c."]}, "run_times": {"this_property": ["r²SCAN single point with independent-particle optics (12 atoms, 392 k-points, 184 bands, k·p interpolation between the k-points): 2.7 min on 4 vCPUs (AMD EPYC)."]}}